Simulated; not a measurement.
{"material": "amorphous SiO₂/largely crystalline HfO₂ with an oxide layer of 75% Nb and 25% Sc", "family": "dipole layers between amorphous silica and largely crystalline hafnia", "design": {"dopant": "Sc", "codopant": "Nb", "share": 75}, "added_cations_1e14_per_cm2": {"Nb": 5.44, "Sc": 1.81}, "method": "Learned potentials made this structure. NEP89 quenched the two films, and PET-MAD relaxed them, and then, with every mass set to 25 u, melted the middle of the stack at 5000 K, held it at 3200 K for 4.5 ps, cooled it to 1400 K in 9 ps and then to 100 K, and relaxed it. r²SCAN at 500 eV (PAW, Γ point, dipole correction) then relaxed it for up to 12 steps, towards 0.12 eV/Å. Atoms tagged 0 stayed where the potentials put them, and those tagged 2 moved as one body. The undoped stacks' and crystalline oxides' values were calculated beforehand in the DFT code, with the same PAW files. A threshold shift is the vacuum step of a blank, which is the same stack with a layer of HfO₂, less this stack's.", "check_against_measurements": "This method missed its check: for six elements, differences between mean shifts were 0.32 V off, where 0.25 was allowed and predicting no change gives 0.44. That supports a large change's direction, and not its size. The other quantities are unchecked. No measured shift was compared for Nb. Measured with Sc alone, in other stacks: −0.05 V for a whole film of its oxide, with fixed charge taken out (Adachi et al., ECS Transactions 11(4), 157, 2007).", "limits": "There is no silicon channel, gate metal or fixed charge, and the layer was put at the interface by hand. The potentials have no explicit long-range electrostatics. PET-MAD's energies favour large dipoles more than r²SCAN's do, so it probably exaggerates differences between layers. The slab's free faces can set its gap. The melt's height is fixed by an assumed volume for each oxide, which the added thickness mostly repeats.", "note": "This is one small glass. Its step scatters from glass to glass by 0.6 to 1.2 V, depending on the layer, so only the mean of many is a prediction. A state's shares are as the DFT code divides it among the atoms, and another division would give other shares.", "zero_of_the_shifts": "The blank only adds HfO₂ to HfO₂, which should shift nothing, yet its vacuum step lies 0.26 ± 0.05 V from that of the stack with no layer, for an unknown cause. So the zero of these shifts is unsure by about that much, and those from the blank were mostly more negative than the measured ones. This layer's mean shift is negative from the blank and positive from the stack with no layer, so the calculation doesn't show which way it moves a threshold.", "threshold_shift_of_all_cells_V": {"mean": -0.205, "standard_error": 0.066, "cells": 126, "mean_from_the_stack_with_no_layer": 0.056}, "r2SCAN": {"vacuum_step_hafnia_less_silica_eV": -1.327, "slab_gap_eV": 3.274, "highest_filled_state_shares": {"O": 0.95, "Si": 0.0, "Hf": 0.04, "Nb": 0.0, "Sc": 0.0}, "lowest_empty_state_shares": {"O": 0.31, "Si": 0.0, "Hf": 0.05, "Nb": 0.63, "Sc": 0.01}, "threshold_shift_V": -0.056, "largest_force_left_eV_per_angstrom": 0.093, "dopants": {"Nb": {"effective_coordination_number": 4.59, "oxygen_bond_angstrom": 1.914, "share_of_its_oxygens_on_Si": 0.12, "share_of_its_oxygens_on_Hf": 0.73}, "Sc": {"effective_coordination_number": 5.35, "oxygen_bond_angstrom": 2.096, "share_of_its_oxygens_on_Si": 0.18, "share_of_its_oxygens_on_Hf": 0.55}}, "Si_O_Si_bridges": 44, "oxygens_on_one_Si": 8, "O_O_bonds": 0}, "structure_from_the_learned_potentials": {"cell_angstrom": [10.5, 10.5, 30.0], "elements": "O O O O O O O O Si O Si O O O Si O Si O O Si O Si O O Si Si Si O O O Si O O O Si O Si O O O Si O O O O O O O O Si Si Si Si O Si O O O O Si O O Si O Si O Si O O O Si Si Hf O O Hf Hf O O O O Hf O O O O O Hf O Hf O O O O Hf O O Hf O Hf O Hf O O O O O O Hf O O O O Hf Hf Hf O Hf O O Hf O O O Hf O Hf O O O Hf Hf O O Hf O Hf O O O Hf O Hf O O O O Nb O Sc O O Nb O O O Nb O O O O Sc Nb O O Nb O O O Nb", "tags": "00101010110110110010100000011110010101010110100010100010111100111010101121212222121221211112112121121212221122221211212211212212212211211112121111111111111111111111111111", "positions_angstrom": [[5.346, 7.885, 5.724], [6.791, 5.822, 6.125], [6.47, 10.255, 10.601], [0.037, 2.566, 6.94], [6.481, 6.394, 12.421], [3.437, 4.273, 8.359], [8.512, 4.899, 12.339], [1.665, 0.792, 5.972], [3.517, 8.927, 11.377], [6.887, 2.179, 10.186], [1.586, 2.216, 6.734], [7.25, 5.127, 10.053], [0.099, 9.134, 11.196], [2.336, 8.826, 7.471], [7.466, 0.724, 9.774], [1.796, 3.274, 10.261], [7.77, 0.373, 6.573], [4.191, 5.452, 6.101], [5.884, 3.933, 11.804], [1.474, 7.513, 7.947], [5.104, 1.545, 12.155], [8.383, 5.905, 6.394], [7.542, 0.557, 8.168], [5.347, 9.317, 7.921], [9.937, 8.491, 6.184], [5.214, 8.133, 9.035], [2.143, 9.734, 6.109], [0.441, 3.91, 12.328], [4.907, 8.799, 12.204], [3.863, 8.488, 9.855], [9.985, 0.103, 11.53], [5.153, 6.782, 8.12], [8.458, 3.424, 8.26], [2.608, 2.352, 12.61], [2.932, 2.97, 9.174], [3.05, 10.477, 11.51], [5.375, 6.476, 6.523], [7.425, 8.838, 12.669], [8.534, 5.994, 8.019], [2.324, 7.972, 11.9], [9.028, 3.075, 6.762], [9.329, 0.157, 13.042], [9.84, 4.765, 10.058], [8.937, 9.77, 6.274], [5.577, 1.182, 16.775], [9.098, 7.178, 5.648], [3.725, 9.862, 5.668], [1.899, 6.135, 7.167], [8.938, 0.45, 10.363], [8.52, 4.809, 9.13], [6.36, 8.871, 11.454], [2.922, 4.879, 6.928], [5.168, 9.394, 6.292], [10.449, 7.977, 7.639], [7.722, 5.21, 17.15], [0.84, 8.941, 5.405], [6.376, 7.874, 10.145], [0.523, 1.325, 11.513], [0.097, 6.54, 11.804], [1.322, 2.705, 11.698], [6.382, 10.398, 5.859], [2.355, 1.893, 8.121], [0.934, 7.735, 11.08], [4.292, 2.54, 9.947], [5.536, 2.576, 10.992], [8.192, 1.866, 6.065], [3.62, 1.08, 12.577], [2.261, 3.598, 6.136], [1.38, 7.318, 9.567], [8.988, 4.465, 5.91], [9.992, 5.034, 11.651], [6.993, 5.104, 11.654], [3.926, 2.378, 24.17], [3.976, 8.11, 20.514], [2.637, 4.131, 24.54], [2.252, 9.386, 20.252], [1.261, 4.13, 23.07], [0.139, 9.381, 22.773], [7.918, 5.874, 22.579], [7.913, 9.375, 22.578], [1.086, 4.256, 20.983], [3.923, 9.378, 24.17], [1.471, 7.542, 20.978], [5.392, 5.879, 22.772], [5.077, 7.628, 24.591], [4.127, 4.571, 20.812], [2.665, 9.379, 22.587], [9.887, 7.508, 16.284], [3.769, 6.178, 16.925], [10.223, 5.383, 19.802], [6.459, 8.812, 15.17], [7.883, 7.627, 24.531], [6.505, 7.718, 20.813], [0.328, 1.37, 18.339], [1.26, 7.631, 23.071], [0.209, 6.486, 17.965], [2.632, 0.629, 24.541], [5.552, 9.401, 20.015], [9.239, 7.204, 20.363], [3.929, 5.878, 24.168], [5.779, 8.493, 18.2], [6.512, 4.13, 23.065], [3.865, 10.462, 19.511], [10.324, 7.631, 24.595], [5.079, 4.129, 24.592], [2.635, 7.631, 24.543], [7.906, 9.471, 19.548], [9.304, 3.497, 20.266], [9.172, 9.378, 24.162], [2.669, 5.882, 22.586], [0.141, 2.381, 22.774], [5.388, 9.381, 22.775], [9.598, 2.425, 16.01], [9.173, 2.38, 24.163], [5.008, 10.339, 15.389], [9.401, 10.31, 18.071], [5.075, 0.63, 24.594], [0.6, 2.34, 20.195], [7.882, 0.631, 24.527], [10.322, 0.63, 24.591], [9.348, 9.304, 20.899], [1.172, 4.568, 16.05], [7.884, 4.132, 24.54], [5.864, 6.247, 15.171], [6.505, 0.63, 23.062], [7.915, 2.388, 22.579], [7.502, 1.856, 16.416], [0.144, 5.882, 22.778], [10.326, 4.128, 24.593], [9.336, 0.878, 20.679], [1.258, 0.63, 23.069], [9.173, 5.878, 24.165], [3.266, 0.064, 16.717], [8.598, 0.035, 16.105], [6.507, 7.63, 23.061], [8.69, 8.299, 17.607], [3.141, 6.312, 20.645], [1.436, 0.601, 21.014], [6.791, 0.849, 14.538], [2.667, 2.376, 22.588], [7.584, 7.354, 19.12], [5.389, 2.381, 22.774], [7.721, 2.213, 20.296], [6.475, 3.655, 20.977], [2.424, 2.374, 16.767], [1.474, 7.284, 15.897], [8.537, 5.979, 15.955], [8.113, 9.964, 14.315], [0.51, 3.904, 18.488], [7.279, 7.086, 14.055], [7.204, 3.78, 16.711], [0.379, 9.486, 16.653], [1.859, 5.816, 17.201], [6.311, 0.684, 20.941], [0.209, 9.407, 19.451], [8.025, 1.424, 18.314], [2.229, 9.033, 16.693], [3.772, 0.436, 14.029], [2.439, 8.413, 18.347], [6.496, 6.176, 17.697], [8.489, 5.389, 18.606], [3.825, 1.565, 18.02], [0.656, 2.826, 16.942], [3.945, 8.495, 15.688], [9.029, 8.224, 14.598], [5.226, 7.246, 16.523], [2.337, 5.613, 19.03], [2.849, 2.441, 19.718], [5.351, 2.465, 19.094], [4.492, 2.816, 20.676]]}, "structure_after_r2SCAN": {"cell_angstrom": [10.5, 10.5, 30.0], "elements": "O O O O O O O O Si O Si O O O Si O Si O O Si O Si O O Si Si Si O O O Si O O O Si O Si O O O Si O O O O O O O O Si Si Si Si O Si O O O O Si O O Si O Si O Si O O O Si Si Hf O O Hf Hf O O O O Hf O O O O O Hf O Hf O O O O Hf O O Hf O Hf O Hf O O O O O O Hf O O O O Hf Hf Hf O Hf O O Hf O O O Hf O Hf O O O Hf Hf O O Hf O Hf O O O Hf O Hf O O O O Nb O Sc O O Nb O O O Nb O O O O Sc Nb O O Nb O O O Nb", "tags": "00101010110110110010100000011110010101010110100010100010111100111010101121212222121221211112112121121212221122221211212211212212212211211112121111111111111111111111111111", "positions_angstrom": [[5.346, 7.885, 5.724], [6.791, 5.822, 6.125], [6.501, 10.199, 10.616], [0.037, 2.566, 6.94], [6.344, 6.359, 12.328], [3.437, 4.273, 8.359], [8.468, 5.026, 12.349], [1.665, 0.792, 5.972], [3.566, 8.9, 11.413], [6.894, 2.118, 10.209], [1.586, 2.216, 6.734], [7.225, 5.088, 10.023], [0.199, 9.094, 11.098], [2.336, 8.826, 7.471], [7.483, 0.673, 9.778], [1.825, 3.29, 10.292], [7.77, 0.373, 6.573], [4.191, 5.452, 6.101], [5.89, 3.872, 11.79], [1.474, 7.513, 7.947], [5.083, 1.522, 12.168], [8.383, 5.905, 6.394], [7.542, 0.557, 8.168], [5.347, 9.317, 7.921], [9.937, 8.491, 6.184], [5.214, 8.133, 9.035], [2.143, 9.734, 6.109], [0.371, 3.85, 12.331], [4.974, 8.78, 12.225], [3.89, 8.49, 9.881], [10.054, 0.035, 11.464], [5.153, 6.782, 8.12], [8.458, 3.424, 8.26], [2.569, 2.291, 12.652], [2.932, 2.97, 9.174], [3.06, 10.432, 11.55], [5.375, 6.476, 6.523], [7.563, 8.648, 12.542], [8.534, 5.994, 8.019], [2.384, 7.915, 11.916], [9.028, 3.075, 6.762], [9.47, -0.022, 12.996], [9.814, 4.765, 10.084], [8.937, 9.77, 6.274], [5.712, 0.761, 16.642], [9.098, 7.178, 5.648], [3.725, 9.862, 5.668], [1.899, 6.135, 7.167], [8.959, 0.377, 10.342], [8.52, 4.809, 9.13], [6.412, 8.787, 11.429], [2.922, 4.879, 6.928], [5.168, 9.394, 6.292], [10.449, 7.977, 7.639], [7.86, 4.831, 16.947], [0.84, 8.941, 5.405], [6.4, 7.836, 10.099], [0.54, 1.298, 11.433], [0.167, 6.502, 11.811], [1.314, 2.676, 11.701], [6.382, 10.398, 5.859], [2.355, 1.893, 8.121], [1.009, 7.685, 11.069], [4.292, 2.499, 9.928], [5.526, 2.517, 10.983], [8.192, 1.866, 6.065], [3.616, 1.038, 12.62], [2.261, 3.598, 6.136], [1.429, 7.262, 9.556], [8.988, 4.465, 5.91], [9.982, 5.036, 11.672], [6.928, 5.086, 11.602], [4.058, 1.935, 24.01], [4.123, 7.663, 20.348], [2.769, 3.688, 24.38], [2.384, 8.947, 20.092], [1.393, 3.687, 22.91], [0.27, 8.937, 22.614], [8.05, 5.43, 22.42], [8.045, 8.932, 22.419], [1.211, 3.818, 20.82], [4.055, 8.935, 24.011], [1.62, 7.1, 20.82], [5.524, 5.436, 22.613], [5.209, 7.185, 24.432], [4.243, 4.11, 20.683], [2.796, 8.935, 22.428], [10.043, 7.126, 16.117], [3.914, 5.835, 16.78], [10.377, 4.939, 19.59], [6.609, 8.454, 15.041], [8.014, 7.184, 24.372], [6.658, 7.289, 20.649], [0.455, 0.96, 18.17], [1.392, 7.188, 22.912], [0.35, 6.062, 17.759], [2.764, 0.185, 24.382], [5.692, 8.968, 19.856], [9.392, 6.766, 20.176], [4.06, 5.435, 24.008], [5.912, 8.096, 18.026], [6.644, 3.686, 22.905], [4.0, 10.037, 19.385], [10.455, 7.188, 24.436], [5.211, 3.686, 24.433], [2.766, 7.188, 24.384], [8.036, 9.043, 19.398], [9.444, 3.06, 20.052], [9.303, 8.935, 24.003], [2.8, 5.439, 22.427], [0.273, 1.937, 22.614], [5.519, 8.937, 22.615], [9.713, 2.046, 15.843], [9.305, 1.936, 24.004], [5.124, 9.995, 15.211], [9.536, 9.917, 17.944], [5.206, 0.186, 24.435], [0.751, 1.901, 20.019], [8.013, 0.188, 24.368], [10.453, 0.186, 24.432], [9.478, 8.847, 20.739], [1.376, 4.134, 15.868], [8.016, 3.688, 24.381], [6.044, 5.876, 15.027], [6.636, 0.187, 22.903], [8.047, 1.944, 22.42], [7.624, 1.481, 16.278], [0.276, 5.438, 22.619], [10.458, 3.684, 24.434], [9.468, 0.435, 20.493], [1.39, 0.187, 22.91], [9.305, 5.434, 24.006], [3.438, -0.383, 16.606], [8.738, -0.332, 15.992], [6.639, 7.187, 22.902], [8.844, 7.893, 17.45], [3.285, 5.869, 20.493], [1.569, 0.161, 20.857], [6.91, 0.491, 14.402], [2.798, 1.933, 22.428], [7.737, 6.93, 18.942], [5.521, 1.937, 22.615], [7.866, 1.789, 20.134], [6.602, 3.214, 20.825], [2.553, 1.912, 16.591], [1.63, 6.867, 15.726], [8.694, 5.606, 15.769], [8.277, 9.643, 14.203], [0.681, 3.49, 18.292], [7.424, 6.776, 13.916], [7.326, 3.404, 16.515], [0.523, 9.08, 16.496], [2.019, 5.398, 17.032], [6.436, 0.255, 20.789], [0.348, 8.979, 19.306], [8.145, 1.028, 18.166], [2.37, 8.617, 16.508], [3.809, 0.337, 14.04], [2.559, 8.011, 18.173], [6.643, 5.8, 17.505], [8.635, 4.972, 18.402], [3.957, 1.137, 17.875], [0.799, 2.411, 16.745], [4.083, 8.115, 15.454], [9.175, 7.897, 14.438], [5.372, 6.908, 16.342], [2.456, 5.206, 18.877], [2.978, 2.005, 19.554], [5.485, 2.028, 18.946], [4.631, 2.36, 20.53]]}, "run_times": ["melt and quench of 2 cells with the learned potential PET-MAD, 64 runs (170 atoms): 2,147 to 6,907 s each on 4 vCPUs (AMD EPYC, Intel Xeon).", "r²SCAN relaxation, 126 runs (170 atoms): 148 to 974 s each on 16 vCPUs (AMD EPYC, Intel Xeon).", "HSE06 single point, 4 runs (170 atoms): 543 to 800 s each on 16 vCPUs (AMD EPYC, Intel Xeon)."]}